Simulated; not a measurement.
{"formula": "NaCu2HfCl8", "space_group": "P-1", "property": "electric field gradients and quadrupole couplings", "method": {"name": "r²SCAN+U+rVV10 (U = 3 eV on Cu)", "program": "dft", "known_error": "In our tests on 74 crystals, none a known magnet or with a U, 83 quadrupole couplings lay typically 10% from the measured ones, but small ones can be far off, and in four salts with nearly degenerate d orbitals Fe's Mössbauer splittings were mostly 1.6 to 3 times too large."}, "notes": ["The gradients are for atoms at rest. Vzz is the tensor's principal value of largest size. A coupling is the size of eQVzz/h, for the isotope's tabulated quadrupole moment Q (Stone, IAEA, INDC(NDS)-0833, 2021). A site's number counts its element's sites in the structure's order.", "Spin–orbit coupling is left out, which can move the gradients at and beside Hf. In our tests it moved some heavy elements' by next to nothing, and Bi's in Bi₂Se₃ by over half.", "The gradients are those of the magnetic state, whose order, uneven filling of the orbitals or slight distortion can give a site a gradient or an asymmetry that the structure's symmetry forbids. Where it makes a site's atoms differ, the largest is given. An NQR line leaves out the hyperfine field of that order, which would split it.", "The remaining notes are on the crystal's structure and ground state.", "In our tests on five chlorides and bromides, the gap in r²SCAN with a U was up to 1.5 eV too narrow.", "r²SCAN+U+rVV10 can choose the wrong magnetic order, or give one to a crystal that really has none."], "caution": "Some of these results are doubtful; see the notes after them.", "values": {"sites": {"Na": {"Vzz_1e21_V_per_m2": -0.35, "asymmetry": 0.07, "isotope": "23Na", "quadrupole_coupling_size_MHz": 0.88, "highest_NQR_line_MHz": 0.44}, "Cu": {"Vzz_1e21_V_per_m2": -6.01, "asymmetry": 0.05, "Vzz_axis": "at 80° to its shortest bond (to Cl)", "isotope": "63Cu", "quadrupole_coupling_size_MHz": 32.0, "highest_NQR_line_MHz": 16.0}, "Hf": {"Vzz_1e21_V_per_m2": -13.1, "asymmetry": 0.14, "isotope": "177Hf", "quadrupole_coupling_size_MHz": 1065, "highest_NQR_line_MHz": 228}, "Cl1": {"Vzz_1e21_V_per_m2": 7.85, "asymmetry": 0.89, "isotope": "35Cl", "quadrupole_coupling_size_MHz": 15.5, "highest_NQR_line_MHz": 8.71}, "Cl2": {"Vzz_1e21_V_per_m2": -10.4, "asymmetry": 0.88, "isotope": "35Cl", "quadrupole_coupling_size_MHz": 20.5, "highest_NQR_line_MHz": 11.5}, "Cl3": {"Vzz_1e21_V_per_m2": 6.63, "asymmetry": 0.71, "isotope": "35Cl", "quadrupole_coupling_size_MHz": 13.1, "highest_NQR_line_MHz": 7.07}, "Cl4": {"Vzz_1e21_V_per_m2": 4.69, "asymmetry": 0.24, "isotope": "35Cl", "quadrupole_coupling_size_MHz": 9.27, "highest_NQR_line_MHz": 4.68}}}, "structure": {"cell": {"a": 6.317, "b": 6.555, "c": 7.524, "alpha": 84.95, "beta": 92.46, "gamma": 66.67}, "sites": [["Na", "1a", 0, 0, 0], ["Cu", "2i", 0.0708, 0.4777, 0.1998], ["Hf", "1b", 0, 0, 0.5], ["Cl", "2i", 0.2223, 0.2364, 0.4578], ["Cl", "2i", 0.2355, 0.2738, 0.9721], ["Cl", "2i", 0.2462, 0.7398, 0.2998], ["Cl", "2i", 0.2677, 0.7785, 0.7515]], "relaxed_in": "r²SCAN+U+rVV10 (U = 3 eV on Cu)", "starting_structure": "a calculated one from the Alexandria database"}, "ground_state": {"method": "r²SCAN+U+rVV10", "program": "dft", "energy_above_hull_meV_per_atom": 34, "magnetic_order": "antiferromagnetic", "kind_of_order_is_decided_in_this_method": false}, "notes_on_the_results": {"notes": ["By Löwdin's projections, Cu's d orbitals hold 9.65 electrons, and dxy + dx²−y² − (dxz + dyz)/2 − dz² is −0.29, with z along the axis of Vzz. These counts move charge from anions to cations, so they compare only between sites with like neighbours, and to about 0.03 electron. A positive imbalance makes Vzz more positive, but uneven p orbitals, which aren't counted, often outweigh it.", "Where the asymmetry is near 1, Vzz's sign and axis say little.", "The remaining notes are on the crystal's structure and ground state.", "The crystal's relaxation moved far from the starting structure.", "The magnetic order is undecided, since the lowest states are too close to rank with confidence.", "The gap depends on the order: in r²SCAN+U+rVV10 and on the same k-points, another state, with a net moment of 1.0 μB per formula unit, has a gap that is 0.12 eV narrower.", "The electrons with a U may settle in several states, and this is the lowest that a search found in this cell."]}, "run_times": {"this_property": ["r²SCAN+U+rVV10 single point with electric field gradients (24 atoms, 72 k-points, spin-polarised): 78 s on 16 vCPUs (Intel Xeon).", "r²SCAN+U+rVV10 single point (24 atoms, 72 k-points, spin-polarised): 1.9 min on 16 vCPUs (Intel Xeon).", "Together these used 52 vCPU-minutes."]}}